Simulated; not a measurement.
{"series": "Loss of Br from MgBrZ as a radical, in the gas", "what_changes": "the ligand Z, which stays", "about": "These values are gathered from the members' own records, and the series may have further members that aren't given here. A pair of members is compared in the methods that have both. The methods disagree on it if two put it in opposite orders, each by more than any stated margin, and it's otherwise too close to tell if one is within that margin. Signs are counted likewise. A percentage is null where the mean size is within the margin. Agreement between methods doesn't show that they're right.", "quantities": [{"quantity": "the reaction's enthalpy at 298 K, in kJ/mol", "methods_and_checks": ["Single points, in Gaussian bases, on PBE0-D3(BJ) structures, with shared vibrational and spin–orbit terms. CCSD(T) is in a triple-zeta basis, with MP2's correction to quadruple zeta. A member may never have been made. The check that follows covers only the members that are marked as within it. On 36 measured main-group bond enthalpies (nearly all to H, halogens or alkyls, and none of them to Ga or In), ωB97M-V is off by a mean of 10 kJ/mol (3.1%), and passes the marks that were set beforehand."], "members": [{"member": "MgCpBr (Z = Cp)", "ωB97M-V": 416.0, "PBE0-D3(BJ)": 405.9, "r²SCAN-D4": 412.0, "ωB97M(2)": 406.0, "CCSD(T)": 412.9}, {"member": "MgClBr (Z = Cl)", "ωB97M-V": 397.9, "PBE0-D3(BJ)": 388.9, "r²SCAN-D4": 396.4, "ωB97M(2)": 389.1, "CCSD(T)": 397.9}, {"member": "MgBr2 (Z = Br)", "ωB97M-V": 396.4, "PBE0-D3(BJ)": 387.7, "r²SCAN-D4": 395.3, "ωB97M(2)": 388.9, "CCSD(T)": 397.0}], "agreement": {"margin": 4.0, "all methods": {"on_each_member's_sign": {"agree": 3, "disagree": 0}, "on_each_pair's_order": {"agree": 2, "disagree": 0, "too_close_to_tell": 1}}, "PBE0-D3(BJ) against ωB97M-V": {"on_each_member's_sign": {"agree": 3, "disagree": 0}, "on_each_pair's_order": {"agree": 2, "disagree": 0, "too_close_to_tell": 1}, "mean_difference": -9.27, "mean_absolute_difference_as_percent_of_the_mean_size": 2.3, "mean_absolute_difference_in_changes_between_members_as_percent_of_their_mean_size": 7.1}, "r²SCAN-D4 against ωB97M-V": {"on_each_member's_sign": {"agree": 3, "disagree": 0}, "on_each_pair's_order": {"agree": 2, "disagree": 0, "too_close_to_tell": 1}, "mean_difference": -2.2, "mean_absolute_difference_as_percent_of_the_mean_size": 0.5, "mean_absolute_difference_in_changes_between_members_as_percent_of_their_mean_size": 14.8}, "ωB97M(2) against ωB97M-V": {"on_each_member's_sign": {"agree": 3, "disagree": 0}, "on_each_pair's_order": {"agree": 2, "disagree": 0, "too_close_to_tell": 1}, "mean_difference": -8.77, "mean_absolute_difference_as_percent_of_the_mean_size": 2.2, "mean_absolute_difference_in_changes_between_members_as_percent_of_their_mean_size": 12.8}, "CCSD(T) against ωB97M-V": {"on_each_member's_sign": {"agree": 3, "disagree": 0}, "on_each_pair's_order": {"agree": 2, "disagree": 0, "too_close_to_tell": 1}, "mean_difference": -0.833, "mean_absolute_difference_as_percent_of_the_mean_size": 0.3, "mean_absolute_difference_in_changes_between_members_as_percent_of_their_mean_size": 18.9}}}, {"quantity": "the length of the bond that breaks, in Å", "methods_and_checks": ["Relaxed in PBE0-D3(BJ), in the DFT code. On 33 measured gas-phase bond lengths, PBE0-D3(BJ) is off by a mean of 0.009 Å (0.5%), and passes the marks that were set beforehand."], "members": [{"member": "MgCpBr (Z = Cp)", "PBE0-D3(BJ)": 2.336}, {"member": "MgClBr (Z = Cl)", "PBE0-D3(BJ)": 2.312}, {"member": "MgBr2 (Z = Br)", "PBE0-D3(BJ)": 2.314}]}]}